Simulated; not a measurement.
{"material": "amorphous SiO₂/largely crystalline HfO₂ with an oxide layer of 50% Ca and 50% Pr", "family": "dipole layers between amorphous silica and largely crystalline hafnia", "design": {"dopant": "Pr", "codopant": "Ca", "share": 50}, "added_cations_1e14_per_cm2": {"Ca": 3.63, "Pr": 3.63}, "method": "Learned potentials made this structure. NEP89 quenched the two films, and PET-MAD relaxed them, and then, with every mass set to 25 u, melted the middle of the stack at 5000 K, held it at 3200 K for 4.5 ps, cooled it to 1400 K in 9 ps and then to 100 K, and relaxed it. r²SCAN in our DFT code at 500 eV (PAW, Γ point, dipole correction) then relaxed it for up to 12 steps, towards 0.12 eV/Å. Atoms tagged 0 stayed where the potentials put them, and those tagged 2 moved as one body. The undoped stacks' and crystalline oxides' values were calculated beforehand in our DFT code, with the same PAW files. A threshold shift is the vacuum step of a blank, which is the same stack with a layer of HfO₂, less this stack's. The learned potential is poor for open 4f shells, so it melted La in place of Pr, and only the DFT relaxation tells the two apart. There Pr is trivalent, with its 4f electrons held in the core, so their levels are left out of the gap.", "check_against_measurements": "This method missed its check: for six elements, differences between mean shifts were 0.32 V off, where 0.25 was allowed and predicting no change gives 0.44. That supports a large change's direction, and not its size. The other quantities are unchecked. No measured shift was compared for Ca. No measured shift was compared for Pr.", "limits": "There is no silicon channel, gate metal or fixed charge, and the layer was put at the interface by hand. The potentials have no explicit long-range electrostatics. PET-MAD's energies favour large dipoles more than r²SCAN's do, so it probably exaggerates differences between layers. The slab's free faces can set its gap. The melt's height is fixed by an assumed volume for each oxide, which the added thickness mostly repeats.", "note": "This is one small glass. Its step scatters from glass to glass by 0.6 to 1.2 V, depending on the layer, so only the mean of many is a prediction. A state's shares are as our DFT code divides it among the atoms, and another division would give other shares.", "caution": "Some of these results are doubtful; see the notes after them.", "zero_of_the_shifts": "The blank only adds HfO₂ to HfO₂, which should shift nothing, yet its vacuum step lies 0.26 ± 0.05 V from that of the stack with no layer, for an unknown cause. So the zero of these shifts is unsure by about that much, and those from the blank were mostly more negative than the measured ones.", "threshold_shift_of_all_cells_V": {"mean": -0.807, "standard_error": 0.086, "cells": 125, "mean_from_the_stack_with_no_layer": -0.549}, "r2SCAN": {"vacuum_step_hafnia_less_silica_eV": -1.34, "slab_gap_eV": 3.289, "highest_filled_state_shares": {"O": 0.95, "Si": 0.05, "Hf": 0.0, "Ca": 0.01, "Pr": 0.0}, "lowest_empty_state_shares": {"O": 0.42, "Si": 0.0, "Hf": 0.56, "Ca": 0.01, "Pr": 0.01}, "threshold_shift_V": -0.287, "largest_force_left_eV_per_angstrom": 0.241, "dopants": {"Ca": {"effective_coordination_number": 5.31, "oxygen_bond_angstrom": 2.388, "share_of_its_oxygens_on_Si": 0.7, "share_of_its_oxygens_on_Hf": 0.5}, "Pr": {"effective_coordination_number": 5.91, "oxygen_bond_angstrom": 2.417, "share_of_its_oxygens_on_Si": 0.61, "share_of_its_oxygens_on_Hf": 0.56}}, "Si_O_Si_bridges": 38, "oxygens_on_one_Si": 21, "O_O_bonds": 0}, "structure_from_the_learned_potentials": {"cell_angstrom": [10.5, 10.5, 29.0], "elements": "O O O Si O Si Si Si O O O O O O Si O Si Si O O O O O O Si O Si O O Si Si Si O Si O O O Si Si O O O O O O O O Si O O O Si O Si O O O O O O Si O Si O Si O Si O Si O Si O O O O O O O Hf O O O O O O Hf Hf Hf O Hf O Hf O O Hf O O O O O O O O O O Hf O O Hf O O O O Hf O Hf Hf O O O O Hf O Hf O O Hf O O O Hf Hf O O Hf Hf Hf Hf O Hf Hf O O Hf O O O O Ca Ca O O O Pr Pr Pr Ca O Ca Pr O O", "tags": "101000111111111001111000110001010101111100111011101011100000001001110000112112112122122211111222121211211222112211112222212112211111212222212221111111111111111111", "positions_angstrom": [[3.365, 8.653, 10.547], [4.009, 0.845, 5.797], [5.072, 1.012, 14.621], [4.506, 9.771, 5.912], [3.148, 3.468, 6.265], [2.521, 4.906, 6.861], [3.696, 5.027, 9.798], [9.172, 2.964, 9.333], [4.692, 10.143, 12.407], [7.577, 6.406, 10.516], [7.462, 0.897, 12.229], [10.468, 4.613, 16.338], [2.782, 6.014, 10.68], [7.337, 5.622, 14.323], [4.086, 10.398, 13.939], [4.399, 2.02, 8.157], [7.486, 9.611, 6.104], [4.242, 2.058, 9.754], [2.652, 0.7, 13.741], [0.441, 1.122, 12.342], [5.644, 9.83, 9.867], [7.993, 0.663, 5.962], [10.472, 0.589, 6.347], [8.596, 8.468, 5.689], [4.301, 9.902, 10.821], [5.661, 7.675, 11.624], [9.773, 7.464, 6.245], [3.448, 8.718, 5.201], [9.188, 4.302, 8.375], [0.987, 0.693, 13.827], [3.411, 1.947, 6.86], [5.801, 5.208, 14.535], [0.634, 7.739, 5.356], [0.261, 2.707, 11.938], [2.069, 1.305, 7.518], [9.928, 5.796, 11.138], [1.877, 7.693, 12.516], [9.038, 7.071, 10.975], [2.253, 7.538, 10.98], [7.991, 3.017, 10.449], [2.666, 6.396, 6.153], [0.243, 10.16, 8.742], [9.148, 8.444, 10.079], [3.509, 3.44, 10.265], [10.478, 2.794, 10.324], [9.349, 5.873, 6.172], [3.478, 0.769, 10.381], [0.646, 6.192, 16.338], [1.124, 7.861, 9.886], [8.902, 1.745, 8.241], [5.689, 1.983, 10.42], [9.834, 4.478, 6.886], [5.236, 5.334, 10.18], [6.946, 2.169, 11.405], [6.478, 3.222, 12.558], [1.863, 9.152, 7.041], [10.144, 7.732, 7.822], [6.03, 9.548, 5.331], [9.42, 3.087, 6.081], [0.948, 4.583, 7.035], [9.185, 1.55, 6.64], [3.348, 5.159, 8.218], [5.99, 6.785, 10.355], [7.209, 9.273, 7.666], [2.166, 7.961, 5.927], [3.993, 9.083, 14.825], [10.442, 8.609, 9.133], [4.71, 5.311, 13.313], [1.078, 0.036, 7.402], [4.611, 9.432, 7.51], [5.838, 8.989, 8.464], [5.655, 7.423, 8.853], [6.018, 9.23, 17.914], [10.044, 7.49, 16.33], [1.702, 4.329, 23.747], [0.497, 2.584, 18.235], [5.742, 7.957, 20.186], [4.141, 0.82, 23.796], [9.79, 0.85, 18.575], [2.924, 4.541, 19.203], [1.737, 2.582, 21.79], [0.41, 6.118, 18.189], [1.701, 0.829, 23.743], [6.954, 7.823, 23.747], [0.885, 0.812, 20.077], [5.579, 4.323, 22.273], [0.331, 4.326, 22.271], [8.247, 6.072, 23.371], [0.487, 4.329, 20.108], [7.004, 2.596, 19.567], [8.297, 4.296, 19.786], [1.744, 6.017, 19.717], [2.257, 6.449, 16.545], [4.144, 4.322, 23.797], [5.578, 0.821, 22.274], [9.392, 0.825, 23.799], [0.612, 6.18, 14.572], [1.739, 9.574, 21.789], [8.223, 7.816, 19.841], [9.395, 4.324, 23.797], [8.113, 8.718, 14.74], [5.848, 4.291, 20.161], [9.71, 2.577, 21.981], [8.558, 2.468, 17.991], [8.582, 9.69, 18.074], [8.245, 9.572, 23.372], [9.715, 9.577, 21.983], [4.462, 2.572, 21.984], [7.193, 9.654, 19.65], [3.418, 9.684, 18.445], [6.989, 6.074, 21.788], [9.713, 6.074, 21.978], [0.479, 7.845, 20.11], [4.626, 7.948, 18.589], [3.211, 2.077, 18.257], [9.679, 4.221, 18.333], [8.244, 2.574, 23.374], [4.464, 9.571, 21.981], [6.99, 9.568, 21.79], [6.954, 4.326, 23.744], [1.703, 7.822, 23.741], [0.76, 3.86, 14.512], [1.74, 6.07, 21.785], [9.863, 8.084, 14.229], [8.461, 0.848, 20.018], [4.464, 6.072, 21.981], [0.328, 0.827, 22.274], [5.88, 0.788, 20.001], [2.987, 7.579, 19.72], [8.359, 6.094, 17.962], [9.658, 7.91, 18.428], [1.948, 2.718, 19.575], [9.395, 7.822, 23.793], [5.885, 2.661, 17.892], [0.331, 7.823, 22.269], [5.582, 7.821, 22.274], [2.995, 6.071, 23.369], [2.994, 2.573, 23.372], [4.144, 7.821, 23.797], [7.076, 5.962, 19.631], [2.995, 9.57, 23.371], [6.987, 2.572, 21.791], [6.951, 0.822, 23.744], [1.854, 9.433, 19.639], [5.618, 3.686, 15.142], [1.598, 3.45, 12.561], [0.432, 9.735, 14.228], [2.668, 4.001, 14.973], [7.144, 2.066, 14.336], [8.137, 4.859, 12.278], [0.585, 1.875, 14.879], [8.898, 7.741, 12.481], [5.566, 6.213, 18.22], [4.771, 0.729, 17.323], [3.936, 3.151, 13.183], [4.304, 4.328, 17.218], [7.038, 9.149, 12.619], [5.158, 6.224, 15.661], [7.218, 7.187, 16.149], [3.133, 6.921, 14.302], [9.682, 3.376, 13.005], [0.519, 9.573, 18.198]]}, "structure_after_r2SCAN": {"cell_angstrom": [10.5, 10.5, 29.0], "elements": "O O O Si O Si Si Si O O O O O O Si O Si Si O O O O O O Si O Si O O Si Si Si O Si O O O Si Si O O O O O O O O Si O O O Si O Si O O O O O O Si O Si O Si O Si O Si O Si O O O O O O O Hf O O O O O O Hf Hf Hf O Hf O Hf O O Hf O O O O O O O O O O Hf O O Hf O O O O Hf O Hf Hf O O O O Hf O Hf O O Hf O O O Hf Hf O O Hf Hf Hf Hf O Hf Hf O O Hf O O O O Ca Ca O O O Pr Pr Pr Ca O Ca Pr O O", "tags": "101000111111111001111000110001010101111100111011101011100000001001110000112112112122122211111222121211211222112211112222212112211111212222212221111111111111111111", "positions_angstrom": [[3.46, 8.577, 10.444], [4.009, 0.845, 5.797], [4.775, 1.167, 14.419], [4.506, 9.771, 5.912], [3.148, 3.468, 6.265], [2.521, 4.906, 6.861], [3.677, 5.006, 9.784], [9.111, 2.973, 9.312], [4.73, 10.066, 12.302], [7.617, 6.253, 10.328], [7.418, 0.968, 12.286], [10.08, 4.296, 15.866], [2.762, 5.986, 10.657], [6.993, 5.964, 14.237], [3.958, 10.447, 13.69], [4.399, 2.02, 8.157], [7.486, 9.611, 6.104], [4.216, 2.056, 9.755], [2.528, 0.591, 13.285], [0.252, 0.991, 12.117], [5.698, 9.856, 9.851], [7.993, 0.663, 5.962], [10.472, 0.589, 6.347], [8.596, 8.468, 5.689], [4.304, 9.882, 10.728], [5.811, 7.607, 11.561], [9.773, 7.464, 6.245], [3.448, 8.718, 5.201], [9.188, 4.302, 8.375], [0.902, 0.523, 13.539], [3.411, 1.947, 6.86], [5.498, 5.499, 14.575], [0.634, 7.739, 5.356], [0.214, 2.6, 11.765], [2.069, 1.305, 7.518], [10.015, 5.692, 10.96], [1.879, 7.762, 12.397], [9.058, 6.907, 10.823], [2.29, 7.528, 10.887], [7.935, 3.012, 10.439], [2.666, 6.396, 6.153], [0.243, 10.16, 8.742], [9.175, 8.396, 10.102], [3.449, 3.427, 10.241], [10.469, 2.753, 10.18], [9.349, 5.873, 6.172], [3.457, 0.718, 10.284], [0.287, 5.877, 16.04], [1.178, 7.881, 9.799], [8.902, 1.745, 8.241], [5.572, 2.048, 10.603], [9.834, 4.478, 6.886], [5.222, 5.286, 10.162], [6.919, 2.252, 11.502], [6.48, 3.323, 12.657], [1.863, 9.152, 7.041], [10.144, 7.732, 7.822], [6.03, 9.548, 5.331], [9.42, 3.087, 6.081], [0.948, 4.583, 7.035], [9.185, 1.55, 6.64], [3.348, 5.159, 8.218], [6.042, 6.706, 10.291], [7.209, 9.273, 7.666], [2.166, 7.961, 5.927], [3.839, 9.234, 14.72], [10.45, 8.611, 9.123], [4.371, 5.503, 13.367], [1.078, 0.036, 7.402], [4.611, 9.432, 7.51], [5.838, 8.989, 8.464], [5.655, 7.423, 8.853], [5.507, 8.707, 17.379], [9.662, 7.142, 15.929], [1.212, 3.802, 23.169], [0.058, 2.062, 17.681], [5.25, 7.425, 19.542], [3.651, 0.293, 23.219], [9.324, 0.321, 17.945], [2.436, 3.989, 18.802], [1.248, 2.055, 21.213], [-0.193, 5.624, 17.762], [1.211, 0.302, 23.166], [6.464, 7.296, 23.17], [0.372, 0.295, 19.513], [5.089, 3.796, 21.696], [-0.159, 3.799, 21.694], [7.757, 5.545, 22.794], [-0.005, 3.814, 19.543], [6.556, 2.051, 18.98], [7.792, 3.787, 19.06], [1.338, 5.561, 19.125], [1.854, 6.197, 16.603], [3.654, 3.795, 23.22], [5.089, 0.294, 21.697], [8.902, 0.298, 23.222], [0.606, 5.95, 14.364], [1.25, 9.047, 21.212], [7.767, 7.371, 19.504], [8.905, 3.797, 23.22], [8.106, 8.989, 14.396], [5.373, 3.654, 19.58], [9.22, 2.05, 21.404], [8.171, 1.951, 17.182], [8.035, 9.111, 17.518], [7.755, 9.045, 22.795], [9.225, 9.05, 21.406], [3.972, 2.045, 21.406], [6.64, 9.11, 19.107], [2.85, 9.043, 17.744], [6.499, 5.548, 21.211], [9.223, 5.547, 21.4], [0.055, 7.348, 19.58], [4.086, 7.31, 17.85], [2.81, 1.543, 17.881], [9.288, 3.661, 17.761], [7.754, 2.047, 22.797], [3.974, 9.044, 21.404], [6.5, 9.041, 21.213], [6.464, 3.799, 23.167], [1.213, 7.296, 23.163], [0.726, 3.598, 14.285], [1.25, 5.544, 21.208], [9.712, 8.03, 14.038], [7.966, 0.39, 19.351], [3.974, 5.545, 21.404], [-0.162, 0.3, 21.696], [5.377, 0.263, 19.46], [2.584, 7.1, 19.25], [7.743, 5.899, 17.453], [9.118, 7.396, 18.052], [1.451, 2.195, 19.089], [8.905, 7.295, 23.216], [5.574, 1.988, 17.224], [-0.159, 7.296, 21.692], [5.092, 7.294, 21.697], [2.505, 5.544, 22.792], [2.504, 2.046, 22.795], [3.654, 7.294, 23.22], [6.547, 5.492, 19.067], [2.505, 9.043, 22.794], [6.497, 2.045, 21.214], [6.461, 0.296, 23.167], [1.388, 8.914, 19.064], [5.45, 3.954, 15.117], [1.601, 3.237, 12.39], [0.464, 9.543, 14.0], [2.594, 3.7, 14.921], [6.848, 2.162, 14.722], [8.114, 4.957, 12.432], [0.54, 1.634, 14.663], [8.802, 7.441, 12.381], [4.918, 5.502, 17.9], [4.243, 0.121, 16.81], [3.951, 3.25, 13.026], [3.915, 3.613, 16.984], [7.166, 9.243, 12.229], [4.827, 6.625, 15.623], [6.933, 7.675, 15.792], [2.83, 7.026, 14.302], [9.682, 3.33, 12.827], [-0.0, 9.08, 17.672]]}, "notes_on_the_results": {"known_limit": "Where our DFT code holds a lanthanide's 4f shell in the core, it uses pslibrary's PAW files with an added f projector. That projector was set by agreement with VASP, so a repeat in VASP isn't wholly independent. "}, "run_times": ["melt and quench of 2 cells with the learned potential PET-MAD, 64 runs (162 atoms): 2,072 to 5,404 s each on 4 vCPUs (AMD EPYC, Intel Xeon).", "r²SCAN relaxation in our DFT code, 126 runs (162 atoms): 146 to 1,388 s each on 16 vCPUs (AMD EPYC, Intel Xeon).", "HSE06 single point in our DFT code, 4 runs (162 atoms): 453 to 1,267 s each on 16 vCPUs (AMD EPYC, Intel Xeon)."]}